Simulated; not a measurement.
{"formula": "GdCu4Al8", "space_group": "I4/mmm", "property": "relaxed structure and formation energy", "method": {"name": "r²SCAN", "program": "dft", "known_error": "On alloys and other crystals with few anions or none in our tests, it missed measured formation enthalpies by 0.05 eV per atom and volumes by 1.5% on average. Its competing phases and elements may have used one too. Put on one zero, their energies agreed within 0.13 meV per atom in nine of ten, but about one magnetic run in fifty ended in another state."}, "notes": ["A learned potential took the relaxation's first steps, and DFT finished it. No distortion of lower symmetry was looked for, except any that an order of spins or orbitals brings, so the crystal may be unstable against one.", "The hull is built from a list of measured and predicted phases of these elements, in the same method. Most of those were relaxed by a learned potential and then loosely by DFT, which in a few left the potential's cell as it was.", "In our tests the cohesive energies of 22 transition metals missed by 0.4 eV per atom on average, and a compound carries its elements' errors in proportion.", "The states at the Fermi level are averaged over about 0.1 eV.", "A label such as Al1 counts that element's sites, in the structure's order.", "The formation energy is relative to ferromagnetic hcp Gd, fcc Cu and fcc Al.", "Our list of phases has no other structure of this formula, so none was compared.", "r²SCAN can choose the wrong magnetic order in a metal."], "structure": {"cell": {"a": 8.748, "c": 5.1}, "sites": [["Gd", "2a", 0, 0, 0], ["Cu", "8f", 0.25, 0.25, 0.25], ["Al", "8i", 0.3481, 0, 0], ["Al", "8j", 0.2801, 0.5, 0]], "relaxed_in": "r²SCAN", "before_relaxation": {"source": "a calculated one from the Materials Project", "space_group": "I4/mmm", "cell": {"a": 8.743, "c": 5.095}, "sites": [["Gd", "2a", 0, 0, 0], ["Cu", "8f", 0.25, 0.25, 0.25], ["Al", "8i", 0.3485, 0, 0], ["Al", "8j", 0.2804, 0.5, 0]]}}, "values": {"formation_energy_eV_per_atom": -0.338, "energy_above_hull_meV_per_atom": 0, "cohesive_energy_eV_per_atom": 4.06, "band_gap_eV": 0.0, "states_at_fermi_level_per_eV_per_atom": 0.25, "unenhanced_sommerfeld_coefficient_mJ_per_K2_per_mol_of_atoms": 0.6, "density_g_per_cm3": 5.34, "volume_Å3_per_atom": 15.01, "magnetic_order": "antiferromagnetic", "kind_of_order_is_decided_in_this_method": true, "net_moment_μB_per_formula_unit": 0.0, "dimensions_of_bonding": 3, "is_polar": false, "nearest_neighbours_Å": {"Cu–Al": 2.55, "Al–Al": 2.66, "Gd–Al": 3.05}, "neighbours": {"Gd": "12 Al (4 at 3.05 and 8 at 3.19 Å) and 8 Cu at 3.35 Å", "Cu": "8 Al (4 at 2.55 and 4 at 2.67 Å), 2 Cu at 2.55 Å and 2 Gd at 3.35 Å [icosahedron]", "Al1": "9 Al (1 at 2.66, 4 at 2.79 and 4 at 3.17 Å), 4 Cu at 2.67 Å and 1 Gd at 3.05 Å", "Al2": "4 Cu at 2.55 Å, 6 Al (2 at 2.72 and 4 at 2.79 Å) and 2 Gd at 3.19 Å [distorted icosahedron]"}, "lowest_mixture_of_other_formulas": [{"formula": "GdCu5Al7", "space_group": "Imm2", "share_of_atoms": 0.5, "formation_energy_eV_per_atom": -0.37, "structure_is_by_analogy": true}, {"formula": "CuAl2", "space_group": "Fm-3m", "share_of_atoms": 0.346, "formation_energy_eV_per_atom": -0.211, "structure_is_from": "the Materials Project"}, {"formula": "GdAl3", "space_group": "P6_3/mmc", "share_of_atoms": 0.154, "formation_energy_eV_per_atom": -0.454, "structure_is_from": "the Materials Project"}], "energy_above_that_mixture_meV_per_atom": -10}, "measured": ["The measured magnetic order is antiferromagnetic, on a single crystal, at low temperature (Uhlířová and Sechovský, International Journal of Materials Research, 2009).", "The measured Néel temperature is 35 K, on a single crystal (Uhlířová and Sechovský, International Journal of Materials Research, 2009).", "A real order can be non-collinear, or repeat over a longer distance than any of the few arrangements that are calculated."], "notes_on_the_results": {"notes": ["The relaxed crystal is itself among the listed phases, one from the Materials Project, and the Materials Project or the COD lists a sample in its space group."]}, "run_times": {"relaxation_and_ground_state": ["r²SCAN single point, 3 runs (13 atoms, spin-polarised): from 12 s (45 k-points) to 13 s (192 k-points, light settings) on 4 vCPUs (AMD EPYC), summing to 37 s.", "r²SCAN single point, 5 runs (spin-polarised): from 11 s (26 atoms, 80 k-points, light settings) to 32 s (26 atoms, 250 k-points) on 16 vCPUs (AMD EPYC), summing to 92 s.", "r²SCAN relaxation (13 atoms, 180 k-points, spin-polarised, 5 steps): 14 s on 16 vCPUs (AMD EPYC).", "r²SCAN single point with band energies (26 atoms, 250 k-points, bands at 69 k-points, spin-polarised): 53 s on 16 vCPUs (AMD EPYC).", "Together these used 45 vCPU-minutes."]}}